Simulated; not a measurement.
{"series": "Exchange of hydroxide, oxide or water for C₆H₆O₂, to give M(VI) with 2 × catecholate, at a net charge of −2", "what_changes": "the element M", "about": "These values are gathered from the members' own records, and the series may have further members that aren't given here. A pair of members is compared in the methods that have both. The methods disagree on it if two put it in opposite orders, each by more than any stated margin, and it's otherwise too close to tell if one is within that margin. Signs are counted likewise. A percentage is null where the mean size is within the margin. Agreement between methods doesn't show that they're right.", "quantities": [{"quantity": "log₁₀ K of exchange, with 12 outer waters", "methods_and_checks": ["Single points in def2-TZVPD and SMD water, with any CCSD(T) in a local approximation (DLPNO) and near its basis limit, on B3LYP-D4's structures and vibrations of the lowest forms that a learned potential proposed, at 25 °C. Any CCSD(T) has ωB97M-V's outer waters. All methods share their arrangements, which scatter by about 6 kJ/mol a solute, so small differences between members may be chance. We found too few measured constants of this sort to check it. As a rough guide, this is the check of our binding constants. Against 553 binding constants that were measured, or follow from measured constants, ωB97M-V's values with 12 outer waters were 2.5 powers of ten off on average (50% of their mean size), with a mean error of +1.8."], "members": [{"member": "Mo", "note": "[MoO₃(C₆H₄O₂)]²⁻ + C₆H₆O₂ ⇌ [MoO₂(C₆H₄O₂)₂]²⁻ + H₂O.", "ωB97M-V": 5.5, "PBE0-D3(BJ)": 5.6, "r²SCAN-D4": 7.9}, {"member": "W", "note": "[WO₃(C₆H₄O₂)(H₂O)]²⁻ + C₆H₆O₂ ⇌ [WO₂(C₆H₄O₂)₂]²⁻ + 2 H₂O.", "ωB97M-V": 4.5, "PBE0-D3(BJ)": 4.7, "r²SCAN-D4": 4.6}], "agreement": {"margin": 0.5, "all methods": {"on_each_member's_sign": {"agree": 2, "disagree": 0}, "on_each_pair's_order": {"agree": 1, "disagree": 0}}, "PBE0-D3(BJ) against ωB97M-V": {"on_each_member's_sign": {"agree": 2, "disagree": 0}, "on_each_pair's_order": {"agree": 1, "disagree": 0}, "mean_difference": 0.15, "mean_absolute_difference_as_percent_of_the_mean_size": 3.0, "mean_absolute_difference_in_changes_between_members_as_percent_of_their_mean_size": 10.0}, "r²SCAN-D4 against ωB97M-V": {"on_each_member's_sign": {"agree": 2, "disagree": 0}, "on_each_pair's_order": {"agree": 1, "disagree": 0}, "mean_difference": 1.25, "mean_absolute_difference_as_percent_of_the_mean_size": 25.0, "mean_absolute_difference_in_changes_between_members_as_percent_of_their_mean_size": 230.0}}}, {"quantity": "log₁₀ K of exchange, with no outer waters", "methods_and_checks": ["Single points in def2-TZVPD and SMD water, with any CCSD(T) in a local approximation (DLPNO) and near its basis limit, on B3LYP-D4's structures and vibrations of the lowest forms that a learned potential proposed, at 25 °C. Each species' form was chosen by ωB97M-V, allowing for outer waters, and so needn't be its lowest without them, or in another method. We found too few measured constants of this sort to check it. As a rough guide, this is the check of our binding constants. Against 553 binding constants that were measured, or follow from measured constants, ωB97M-V's values with no outer waters were 9.3 powers of ten off on average (185% of their mean size), with a mean error of +9.3."], "members": [{"member": "Mo", "note": "[MoO₃(C₆H₄O₂)]²⁻ + C₆H₆O₂ ⇌ [MoO₂(C₆H₄O₂)₂]²⁻ + H₂O.", "ωB97M-V": 3.2, "PBE0-D3(BJ)": 3.1, "r²SCAN-D4": 5.2, "LC-ωPBE-D3(BJ)": 2.8}, {"member": "W", "note": "[WO₃(C₆H₄O₂)(H₂O)]²⁻ + C₆H₆O₂ ⇌ [WO₂(C₆H₄O₂)₂]²⁻ + 2 H₂O.", "ωB97M-V": 7.8, "PBE0-D3(BJ)": 7.8, "r²SCAN-D4": 8.3, "LC-ωPBE-D3(BJ)": 8.0}], "agreement": {"margin": 0.5, "all methods": {"on_each_member's_sign": {"agree": 2, "disagree": 0}, "on_each_pair's_order": {"agree": 1, "disagree": 0}}, "PBE0-D3(BJ) against ωB97M-V": {"on_each_member's_sign": {"agree": 2, "disagree": 0}, "on_each_pair's_order": {"agree": 1, "disagree": 0}, "mean_difference": -0.05, "mean_absolute_difference_as_percent_of_the_mean_size": 0.9, "mean_absolute_difference_in_changes_between_members_as_percent_of_their_mean_size": 2.2}, "r²SCAN-D4 against ωB97M-V": {"on_each_member's_sign": {"agree": 2, "disagree": 0}, "on_each_pair's_order": {"agree": 1, "disagree": 0}, "mean_difference": 1.25, "mean_absolute_difference_as_percent_of_the_mean_size": 22.7, "mean_absolute_difference_in_changes_between_members_as_percent_of_their_mean_size": 32.6}, "LC-ωPBE-D3(BJ) against ωB97M-V": {"on_each_member's_sign": {"agree": 2, "disagree": 0}, "on_each_pair's_order": {"agree": 1, "disagree": 0}, "mean_difference": -0.1, "mean_absolute_difference_as_percent_of_the_mean_size": 5.5, "mean_absolute_difference_in_changes_between_members_as_percent_of_their_mean_size": 13.0}}}, {"quantity": "the product's shortest bond from the centre to that ligand, in Å", "methods_and_checks": ["B3LYP-D4 in C-PCM water, with no outer waters. Each species' form was chosen by ωB97M-V, allowing for outer waters, and so needn't be its lowest without them, or in another method."], "members": [{"member": "Mo", "note": "In [MoO₂(C₆H₄O₂)₂]²⁻.", "B3LYP-D4": 2.003}, {"member": "W", "note": "In [WO₂(C₆H₄O₂)₂]²⁻.", "B3LYP-D4": 2.002}]}]}